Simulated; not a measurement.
{"formula": "GdCr3(BO3)4", "space_group": "R32", "property": "effective masses", "method": {"name": "r²SCAN+U without spin–orbit coupling or phonons, as the bare bands' conductivity masses, averaged over each edge's carriers at 300 K", "program": "The DFT code and BoltzTraP2 26.3.1"}, "notes": ["A carrier's mass is the harmonic mean over directions.", "The distance to the next band is the least at one k-point, among the states within 0.1 eV of the edge.", "A density-of-states mass is that of one band with both spins which would hold as many carriers.", "Spin–orbit coupling on its heavy atoms can change the masses markedly.", "The moments are held in their order, which a real crystal may have lost at 300 K. Another order, even of nearly the same energy, can halve or double a heavy mass.", "These masses can depend strongly on the U, and with the same U two codes differed by a quarter in one of our tests. Real carriers in such a crystal may hop as small polarons, which are left out.", "Coordinates of k are in the reciprocal axes of the conventional cell.", "The remaining notes are on the crystal's structure and ground state.", "In our tests on oxides, the gap in r²SCAN with a U missed measured ones by 0.5 eV on average, and was about as often too wide as too narrow.", "r²SCAN+U can choose the wrong magnetic order, or give one to a crystal that really has none."], "caution": "Some of these results are doubtful; see the notes after them.", "values": {"electron_mass_mₑ": 4.0, "electron_masses_by_direction_mₑ": {"in the ab plane": 3.7, "along c": 4.7}, "electron_density_of_states_mass_mₑ": 2.3, "effective_density_of_conduction_states_at_300_K_per_cm3": 8.8e+19, "conduction_bottom_at": "Γ", "distance_to_the_next_conduction_band_of_its_spin_eV": 0.04, "distance_to_the_conduction_bottom_of_the_other_spin_eV": 0.22, "hole_mass_mₑ": 3.7, "hole_masses_by_direction_mₑ": {"in the ab plane": 3.6, "along c": 3.8}, "hole_density_of_states_mass_mₑ": 3.2, "effective_density_of_valence_states_at_300_K_per_cm3": 1.4e+20, "valence_top_at": "near k = (0, 0, 0.87)", "distance_to_the_next_valence_band_of_its_spin_eV": 0.04, "distance_to_the_valence_top_of_the_other_spin_eV": 0.93}, "structure": {"cell": {"a": 9.497, "c": 7.505}, "sites": [["Gd", "3a", 0, 0, 0], ["Cr", "9d", 0.4448, 0, 0], ["B", "3b", 0, 0, 0.5], ["B", "9e", 0.5567, 0, 0.5], ["O", "9e", 0.145, 0, 0.5], ["O", "9e", 0.4112, 0, 0.5], ["O", "18f", 0.0289, 0.8139, 0.1832]], "relaxed_in": "r²SCAN+U (U = 1 eV on Cr)", "starting_structure": "a calculated one from the Materials Project"}, "ground_state": {"method": "r²SCAN+U", "program": "dft", "energy_above_hull_meV_per_atom": 9, "magnetic_order": "ferromagnetic"}, "notes_on_the_results": {"on_the_method": {"known_error": "We have no test on magnets or on bands as narrow as its electrons' and holes', whose masses depend strongly on the functional and the U, and whose real carriers often hop as small polarons."}}, "run_times": {"this_property": ["r²SCAN+U single point with band energies, 6 runs (20 atoms, 256 k-points, spin-polarised): from 16 s (bands at 3 k-points) to 75 s (bands at 320 k-points) on 16 vCPUs (AMD EPYC), summing to 4.4 min.", "BoltzTraP2, band interpolation and Boltzmann transport (20 atoms, 16 bands, 255 irreducible k-points): 10 s on 4 vCPUs (AMD EPYC).", "Together these used 72 vCPU-minutes."]}}